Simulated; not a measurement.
{"series": "Binding of SO₄²⁻, to give In(III) with n × sulfate, at a net charge of +3 − 2n", "what_changes": "the number of ligands, n", "about": "These values are gathered from the members' own records, and the series may have further members that aren't given here. A pair of members is compared in the methods that have both. The methods disagree on it if two put it in opposite orders, each by more than any stated margin, and it's otherwise too close to tell if one is within that margin. Signs are counted likewise. A percentage is null where the mean size is within the margin. Agreement between methods doesn't show that they're right.", "quantities": [{"quantity": "log₁₀ K of binding, with 12 outer waters", "methods_and_checks": ["Single points in def2-TZVPD and SMD water, with any CCSD(T) in a local approximation (DLPNO) and near its basis limit, on B3LYP-D4's structures and vibrations of the lowest forms that a learned potential proposed, at 25 °C. Any CCSD(T) has ωB97M-V's outer waters. All methods share their arrangements, which scatter by about 6 kJ/mol a solute, so small differences between members may be chance. Against 553 binding constants that were measured, or follow from measured constants, ωB97M-V's values with 12 outer waters were 2.5 powers of ten off on average (50% of their mean size), with a mean error of +1.8. The other methods' average misses were: PBE0-D3(BJ) 3.3, r²SCAN-D4 2.9, CCSD(T) 2.5 (on 131). Between like-charged cases that differ only in the ion or the ligand, the 2741 changes were off by 67% of their measured mean size, and 92% of the 1754 of a power of ten or more had the right sign. Within one oxidation state, the 2708 changes were off by 67% of their measured mean size, and 92% of the 1736 of a power of ten or more had the right sign. The check of ωB97M-V, whose marks were 2 powers of ten, 50% and 85%, was missed."], "members": [{"member": "n = 1", "note": "[In(H₂O)₆]³⁺ + SO₄²⁻ ⇌ [In(SO₄)(H₂O)₅]⁺ + H₂O.", "ωB97M-V": 6.6, "PBE0-D3(BJ)": 7.9, "r²SCAN-D4": 7.6, "CCSD(T)": 8.3}, {"member": "n = 2", "note": "[In(SO₄)(H₂O)₅]⁺ + SO₄²⁻ ⇌ [In(SO₄)₂(H₂O)₄]⁻ + H₂O.", "ωB97M-V": 0.5, "PBE0-D3(BJ)": 1.6, "r²SCAN-D4": -0.1}], "agreement": {"margin": 0.5, "all methods": {"on_each_member's_sign": {"agree": 1, "disagree": 0, "too_close_to_tell": 1}, "on_each_pair's_order": {"agree": 1, "disagree": 0}}, "PBE0-D3(BJ) against ωB97M-V": {"on_each_member's_sign": {"agree": 1, "disagree": 0, "too_close_to_tell": 1}, "on_each_pair's_order": {"agree": 1, "disagree": 0}, "mean_difference": 1.2, "mean_absolute_difference_as_percent_of_the_mean_size": 33.8, "mean_absolute_difference_in_changes_between_members_as_percent_of_their_mean_size": 3.3}, "r²SCAN-D4 against ωB97M-V": {"on_each_member's_sign": {"agree": 1, "disagree": 0, "too_close_to_tell": 1}, "on_each_pair's_order": {"agree": 1, "disagree": 0}, "mean_difference": 0.2, "mean_absolute_difference_as_percent_of_the_mean_size": 22.5, "mean_absolute_difference_in_changes_between_members_as_percent_of_their_mean_size": 26.2}}}, {"quantity": "log₁₀ K of binding, with no outer waters", "methods_and_checks": ["Single points in def2-TZVPD and SMD water, with any CCSD(T) in a local approximation (DLPNO) and near its basis limit, on B3LYP-D4's structures and vibrations of the lowest forms that a learned potential proposed, at 25 °C. Each species' form was chosen by ωB97M-V, allowing for outer waters, and so needn't be its lowest without them, or in another method. Against 553 binding constants that were measured, or follow from measured constants, ωB97M-V's values with no outer waters were 9.3 powers of ten off on average (185% of their mean size), with a mean error of +9.3. The other methods' average misses were: PBE0-D3(BJ) 10.0, r²SCAN-D4 10.1, LC-ωPBE-D3(BJ) 10.4, CCSD(T) 9.1 (on 188). Between like-charged cases that differ only in the ion or the ligand, the 2741 changes were off by 121% of their measured mean size, and 93% of the 1754 of a power of ten or more had the right sign. Within one oxidation state, the 2708 changes were off by 120% of their measured mean size, and 93% of the 1736 of a power of ten or more had the right sign. The check of ωB97M-V, whose marks were 2 powers of ten, 50% and 85%, was missed."], "members": [{"member": "n = 1", "note": "[In(H₂O)₆]³⁺ + SO₄²⁻ ⇌ [In(SO₄)(H₂O)₅]⁺ + H₂O.", "ωB97M-V": 15.5, "PBE0-D3(BJ)": 16.7, "r²SCAN-D4": 17.2, "LC-ωPBE-D3(BJ)": 15.6, "CCSD(T)": 17.2}, {"member": "n = 2", "note": "[In(SO₄)(H₂O)₅]⁺ + SO₄²⁻ ⇌ [In(SO₄)₂(H₂O)₄]⁻ + H₂O.", "ωB97M-V": 12.7, "PBE0-D3(BJ)": 13.8, "r²SCAN-D4": 14.4, "LC-ωPBE-D3(BJ)": 12.8}], "agreement": {"margin": 0.5, "all methods": {"on_each_member's_sign": {"agree": 2, "disagree": 0}, "on_each_pair's_order": {"agree": 1, "disagree": 0}}, "PBE0-D3(BJ) against ωB97M-V": {"on_each_member's_sign": {"agree": 2, "disagree": 0}, "on_each_pair's_order": {"agree": 1, "disagree": 0}, "mean_difference": 1.15, "mean_absolute_difference_as_percent_of_the_mean_size": 8.2, "mean_absolute_difference_in_changes_between_members_as_percent_of_their_mean_size": 3.6}, "r²SCAN-D4 against ωB97M-V": {"on_each_member's_sign": {"agree": 2, "disagree": 0}, "on_each_pair's_order": {"agree": 1, "disagree": 0}, "mean_difference": 1.7, "mean_absolute_difference_as_percent_of_the_mean_size": 12.1, "mean_absolute_difference_in_changes_between_members_as_percent_of_their_mean_size": 0.0}, "LC-ωPBE-D3(BJ) against ωB97M-V": {"on_each_member's_sign": {"agree": 2, "disagree": 0}, "on_each_pair's_order": {"agree": 1, "disagree": 0}, "mean_difference": 0.1, "mean_absolute_difference_as_percent_of_the_mean_size": 0.7, "mean_absolute_difference_in_changes_between_members_as_percent_of_their_mean_size": 0.0}}}, {"quantity": "the product's shortest bond from the centre to that ligand, in Å", "methods_and_checks": ["B3LYP-D4 in C-PCM water, with no outer waters. Each species' form was chosen by ωB97M-V, allowing for outer waters, and so needn't be its lowest without them, or in another method."], "members": [{"member": "n = 1", "note": "In [In(SO₄)(H₂O)₅]⁺.", "B3LYP-D4": 2.134}, {"member": "n = 2", "note": "In [In(SO₄)₂(H₂O)₄]⁻.", "B3LYP-D4": 2.143}]}]}